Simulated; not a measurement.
{"formula": "SrCuGa", "space_group": "P2_13", "property": "orbital make-up of the electronic states", "method": {"name": "r²SCAN, with Löwdin's projections of the states", "program": "our DFT code", "known_error": "In our tests on 61 crystals, our DFT code and VASP agreed within 0.05 eV on a centre and 1 point on a share nine times in ten, but another choice of orbitals often changes a share by 10 to 60% of itself, and typically moves a centre by 0.1 eV, or by 0.3 for an early metal's d and 0.7 for a metal's p."}, "notes": ["Our DFT code projects the states on free atoms' orbitals, made orthogonal by Löwdin's method, and our own script averages over energy, so counts and shares are approximate.", "A shell's centre is the mean energy of the middle 80% of its filled states, over all its element's atoms, and its marks are the means around their 10% and 90% points. Its count includes its share of the bonds, so a formally empty shell has one too.", "Energies are from the Fermi level, and states are counted down to −12 eV, or −17 for Ga 4s and Ga 4p. A shell may have gaps between its marks, so its centre is a mean and needn't be a level. Weight in a distant band can pull a mark far out, and the centre too.", "Densities of states are of both spins, and are converged to about 5%, except beside narrow peaks and in dips. Those at the Fermi level are averaged over about 0.1 eV, so beside a steep edge they take in its tail.", "The rest of the states lies in shells that aren't named, such as most elements' outer s, or in no orbital, as between the atoms. Most metals' empty p shells aren't projected on, so their neighbours' counts and shares take in part of that weight.", "The empty d shell of Sr is projected on for the shares, and not for the counts.", "The d shell of Sr is wide enough to take in part of the neighbours' states, so its weight at the Fermi level can be too high."], "structure": {"cell": {"a": 6.565}, "sites": [["Sr", "4a", 0.1104, 0.1104, 0.1104], ["Cu", "4a", 0.8358, 0.8358, 0.8358], ["Ga", "4a", 0.4101, 0.4101, 0.4101]], "relaxed_in": "r²SCAN", "starting_structure": "a calculated one from the Alexandria database"}, "values": {"filled_shells": {"Cu 3d": {"electrons_per_atom": 9.7, "centre_eV": -3.33, "lower_mark_eV": -3.8, "upper_mark_eV": -2.9}, "Ga 4s": {"electrons_per_atom": 1.5, "centre_eV": -6.23, "lower_mark_eV": -7.7, "upper_mark_eV": -1.9}, "Ga 4p": {"electrons_per_atom": 3.0, "centre_eV": -1.99, "lower_mark_eV": -4.1, "upper_mark_eV": -0.4}}, "states_at_the_fermi_level_per_eV_per_atom": 0.24, "mean_states_per_eV_per_atom_in_ranges_from_the_fermi_level": {"−1.5 to 0 eV": 0.47, "−0.3 to 0 eV": 0.28, "0 to 0.3 eV": 0.43, "0 to 1.5 eV": 0.51}, "shares_at_the_fermi_level_percent": {"Ga 4p": 44, "Sr 4d": 37, "Cu 3d": 6, "Ga 4s": 3, "the rest": 10}, "states_at_the_fermi_level_per_eV_per_atom_of_its_element": {"Sr 4d": 0.27, "Cu 3d": 0.046, "Ga 4s": 0.02, "Ga 4p": 0.32}}, "ground_state": {"method": "r²SCAN", "program": "our DFT code", "energy_above_hull_meV_per_atom": 18, "magnetic_order": "none"}, "notes_on_the_results": {"notes": ["Within 1.5 eV of the Fermi level the density of states, per eV and atom and averaged over about 0.1 eV, is highest (0.86) at +0.35 eV. It stays above half of that from +0.18 to +0.58 eV. Within 1.5 eV of the Fermi level it is lowest (0.22) at +0.70 eV."]}, "run_times": {"this_property": ["Our DFT code, r²SCAN single point with density of states, 2 runs (12 atoms, 6×6×6 k-mesh, 10×10×10 k-mesh for the density of states): 30 to 33 s each on 16 vCPUs (AMD EPYC).", "Of these, the runs added for the analysis of the shells (methods run: r²SCAN) used 8.0 vCPU-minutes.", "Of these, the runs added for the analysis of the Fermi level (methods run: r²SCAN) used 8.8 vCPU-minutes.", "A calculation may also rest on runs that weren't added for it."]}}